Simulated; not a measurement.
{"fragment": "N2H4", "formula": "H4N2", "covered_by": "CO*, 14 in the cell, or 12.5 a nm²", "face": "Mo(110)", "about": "Part of a network of reactions for the thermal atomic layer deposition of Mo on itself. The slab was cut from the crystal at rev-vdW-DF2's lattice (a = 3.149 Å), and is 6.7 Å thick, with its lowest 50% of atoms held. In rev-vdW-DF2's tests of this slab with Cl, CO and an adatom, a finer k-mesh than the energies' moved an energy of adsorption by up to 0.03 eV (1.5%), a wider cell (where the site was the same) by 0.02 eV (0.8%), and more held layers by 0.02 eV (0.9%), where the percentages are of those energies' mean size. ", "method": "Plane-wave PAW DFT in our DFT code. rev-vdW-DF2 made the structures and vibrations, from starts that learned potentials proposed, and r²SCAN+rVV10, optB88-vdW and RPBE are single points on those structures. optB88-vdW is close kin to rev-vdW-DF2, so their agreement shows little. RPBE has no dispersion, so it binds large fragments too weakly, to the slab and to each other. A star marks what is adsorbed. Energies are electronic, with no zero-point energy unless they say so. PET-MAD ran with D3 dispersion. The slab is Mo64, with its lowest 32 atoms held, in a cell of 1.12 nm² by 22.5 Å, with a dipole correction. Its k-mesh is 2×2 shifted for structures and 3×3 for energies, which are extrapolated from a Gaussian smearing of 0.2 eV. Each energy had a search for lower electronic states. rev-vdW-DF2's also tested for a magnet, and the other methods have spin only where it found one. In a bond or a structure the slab's atoms are marked (s) and the layer's (l), and z is from the slab's highest atom under the layer alone. Atoms count as bonded within 1.22 times the sum of their covalent radii plus 0.1 Å, and hollows of different stacking aren't told apart. Wavenumbers are with the slab held still, so by the reduced mass the stretch of a bond to one of its atoms is too low, by up to about half where that atom is much the lighter. The layer is held still too, so the stretch of a heavy atom's bond to one of its light atoms can be several times too low. The layer's copies are spectators, and whatever the equation names is added to them. Every structure has that same count, which stay whole on the slab but are arranged anew, and its energy is taken against the layer alone, as its own search arranged it, which needn't be the lowest way. What is added can squeeze the spectators into the rest of a small cell, which can cost more than on a wide face at this coverage. Only a metal atom that is added, bare or in a complex, may bond to spectators, and not if one of its ligands is their like. Any other bond to one counts as another species, and so as another step. Whether such a layer would form, or last at a process's temperature, isn't tested here.", "the_layer_alone_in_rev-vdW-DF2": {"copies_by_their_bonds": {"C to 1 Mo": 6, "C to 2 Mo": 4, "C to 3 Mo": 4}}, "known_errors": ["Against 9 binding energies of H, O and small molecules on Ru, Rh and Ir, derived from measurements, the mean absolute error was 0.33 eV (29% of the mean size) in rev-vdW-DF2, 0.49 (43%) in r²SCAN+rVV10, 0.33 (29%) in optB88-vdW and 0.29 (25%) in RPBE. In rev-vdW-DF2, all of them were too strong. RPBE's error is mostly that of NH₃ and two alkanes, which it binds too weakly or not at all. In rev-vdW-DF2, 7 differences between them of over 0.2 eV (0.61 on average) were 25% off, and 100% had the right sign. So rev-vdW-DF2 missed our pass mark (0.2 eV and 25%, with differences under 50% off and 85% right in sign). Trends between faces are barely tested. No measured case had a halogen, a precursor or a large ligand, or was on Mo or a compound.", "That check is of clean faces. Among spectators only two values were checked, water's binding among O on Ru and CO's barrier to burning among O on Rh (with 0.44 of a layer, against the measured 0.5), and the mean absolute error was 0.18 eV (20% of the mean size) in rev-vdW-DF2, 0.33 (37%) in r²SCAN+rVV10, 0.18 (21%) in optB88-vdW and 0.27 (30%) in RPBE. These are too few for a pass.", "A lower arrangement may exist. A fragment that is no step's reactant has seldom had such a start.", "Of 161 random states and tops on covered faces, a search twice as long from another seed found one lower by over 0.1 eV for 29 (18%), by 1.12 eV at most, and only a higher one for 25. It found one for 1 of the 2 that had none.", "In 14 random cases with no spin in the narrower cells, VASP's r²SCAN+rVV10 gave the saddles' heights over their two ends within 0.008 eV of this program's on average (1.0% of their mean size), and 0.04 eV at worst."], "search": "The learned potential PET-MAD relaxed 72 starts, and then 32 changes to the lowest. Some were set aside, as two spectators came within bonding distance (5 starts); it bonded to a spectator (2 starts). Another learned potential relaxed the lowest again. DFT relaxed 4 of the proposed structures.", "reaction": "N2H4(g) → N2H4*", "its_energy_eV": {"covered": {"rev-vdW-DF2": -1.65, "r²SCAN+rVV10": -2.14, "optB88-vdW": -1.45, "RPBE": 0.21, "range": "2.35 eV, 172% of their mean size (0.69 eV without RPBE)", "signs": "differ, but only by RPBE's"}, "clean": {"rev-vdW-DF2": -1.73, "r²SCAN+rVV10": -1.88, "optB88-vdW": -1.71, "RPBE": -0.91}}, "rise_from_the_clean_face_eV": {"rev-vdW-DF2": 0.08, "r²SCAN+rVV10": -0.26, "optB88-vdW": 0.26, "RPBE": 1.12, "range": "1.38 eV, 321% of their mean size (0.52 eV without RPBE)", "signs": "differ"}, "in_rev-vdW-DF2": {"bonded": "N to 1 Mo (×2)", "bonded_on_the_clean_face": "N to 1 Mo (×2)", "bonds_to_the_slab_Å": {"N1–Mo(s)": [2.38], "N4–Mo(s)": [2.28]}, "own_bonds_Å": {"N1–H2": 1.03, "N1–H3": 1.03, "N1–N4": 1.46, "N4–H5": 1.03, "N4–H6": 1.03}, "bader_charge_e": 0.25, "bader_charges_e": {"N1": -0.75, "H2": 0.43, "H3": 0.45, "N4": -0.76, "H5": 0.43, "H6": 0.44}, "work_function_eV": {"the_layer_alone": 6.69, "with_it": 6.45}, "wavenumbers_cm-1": "171 308 318 349 409 619 683 949 1166 1216 1254 1383 1552 1587 3201 3223 3313 3328", "to_the_nearest_spectators_Å": ["H3–O(l) 1.81", "H6–O(l) 1.85", "H5–O(l) 2.08"], "structure_Å": "N1 0.00 0.00 2.15; H2 0.75 0.57 2.57; H3 -0.82 0.09 2.78; N4 0.42 -1.40 2.16; H5 1.35 -1.45 2.59; H6 -0.23 -1.92 2.78; Mo(s) -0.71 0.63 -0.03; Mo(s) 0.20 -1.89 -0.05; O(l) -2.60 -0.23 2.79; O(l) -1.83 -2.84 2.81; O(l) 2.87 -0.03 2.74"}, "run_times": ["a search for a fragment's layers with the learned potential PET-MAD (104 atoms): 2,762 s on 16 vCPUs (AMD EPYC).", "anneals by molecular dynamics, and relaxations with a learned potential, and not DFT (92 atoms): 118 s on one shared H100.", "relaxations with a learned potential, and not DFT, 2 runs (92 to 98 atoms): 1 to 2 s each on one shared H100.", "rev-vdW-DF2 relaxation of a slab in our DFT code, 8 runs (92 to 98 atoms): 68 to 166 s each on 16 vCPUs (AMD EPYC, Intel Xeon).", "rev-vdW-DF2 single point on a slab in our DFT code, with a search for lower electronic states, 3 runs (92 to 98 atoms): 21 to 412 s each on 16 vCPUs (AMD EPYC, Intel Xeon).", "a search for a fragment's poses with the learned potential PET-MAD (70 atoms): 176 s on 16 vCPUs (AMD EPYC).", "a search for a fragment's poses among spectators with the learned potential PET-MAD (98 atoms): 466 s on 16 vCPUs (AMD EPYC).", "r²SCAN+rVV10 single point on a slab in our DFT code, with a search for lower electronic states, 2 runs (92 to 98 atoms): 139 to 195 s each on 16 vCPUs (AMD EPYC).", "optB88-vdW single point on a slab in our DFT code, with a search for lower electronic states, 2 runs (92 to 98 atoms): 37 to 127 s each on 16 vCPUs (AMD EPYC, Intel Xeon).", "RPBE single point on a slab in our DFT code, with a search for lower electronic states, 2 runs (92 to 98 atoms): 37 to 98 s each on 16 vCPUs (AMD EPYC, Intel Xeon).", "rev-vdW-DF2 force constants of an adsorbate by finite differences in our DFT code (98 atoms): 562 s on 16 vCPUs (AMD EPYC)."]}